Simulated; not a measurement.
{"formula": "Zn3WN4", "space_group": "Pmn2_1", "property": "large polarons", "method": {"name": "r²SCAN, by Fröhlich's model and Feynman's solution of it, from the band masses, the Born charges and the vibrations at Γ", "program": "dft", "known_error": "In our tests on six simple semiconductors and halides, the electrons' coupling lay within 20% of the value that follows from measurements in five (listed by Devreese, arXiv:cond-mat/0004497) and was half of it in CuCl (whose measured phonon we took from memory), and holes, edges of d or f bands and compounds of Pb, Bi or Po weren't tested."}, "notes": ["Spin–orbit coupling is left out. Where an edge is made of the levels of W, other than s levels, it can change that carrier's mass severalfold, and the other values change with the mass.", "Masses are in electron masses, at the polar phonons' energy from each band edge, and α is the Fröhlich coupling. The model leaves out short-range forces, which can trap a carrier whatever its α.", "Here k is in the reciprocal vectors of the cell that is given.", "The remaining notes are on the crystal's structure and ground state.", "The gap in r²SCAN is typically 20 to 30% too narrow, by our tests."], "structure": {"cell": {"a": 6.514, "b": 5.635, "c": 5.308}, "sites": [["Zn", "2a", 0, 0.1676, 0], ["Zn", "4b", 0.2486, 0.3324, 0.4992], ["W", "2a", 0, 0.83, 0.4999], ["N", "2a", 0, 0.1433, 0.6162], ["N", "2a", 0, 0.8292, 0.1496], ["N", "4b", 0.2366, 0.6735, 0.6158]], "relaxed_in": "r²SCAN", "starting_structure": "a calculated one from the Materials Project"}, "values": {"electron_frohlich_coupling": 1.05, "electron_polaron_binding_meV": 71, "electron_polaron_mass_m_e": null, "hole_frohlich_coupling": 1.36, "hole_polaron_binding_meV": 93, "hole_polaron_mass_m_e": 2.0, "mean_longitudinal_polar_phonon_meV": 67}, "ground_state": {"method": "r²SCAN", "program": "dft", "energy_above_hull_meV_per_atom": 0, "magnetic_order": "none"}, "notes_on_the_results": {"notes": ["ε∞ is 6.34 and ε₀ is 12.3, and 1/ε∞ − 1/ε₀, as a mean over directions, is 0.0764. The longitudinal polar modes that screen most lie between 28 and 104 meV. One mean stands for them only roughly.", "Electrons, at Γ: the conductivity mass is 0.86, and α uses ⟨√m⟩² = 0.86. Summed over the polar modes, α is 1.05, and with a mean phonon of 67 meV the length √(ħ/2mω) is 8.1 Å. The polaron is bound by 71.3 meV, and its mass is 1.1. Another valley at the zone-boundary point k = (0.5, 0.5, 0.5), 0.07 eV further from the gap, is left out. By another interpolation of the bands, summed over the whole zone with any other valleys, the conductivity mass is about 1.2 instead, so the polaron's mass counts as no value.", "Holes, at the zone-boundary point k = (0, 0.5, 0): the conductivity mass is 1.6, and α uses ⟨√m⟩² = 1.4. Summed over the polar modes, α is 1.36, and with a mean phonon of 67 meV the length √(ħ/2mω) is 6.3 Å. The polaron is bound by 92.6 meV, and its mass is 2.0.", "Each band within 0.12 eV of an edge is calculated out to 0.4 Å⁻¹ from it, and interpolated smoothly between the calculated directions. The conductivity mass is from the carriers' mean squared speed in those bands, by Boltzmann's weights. Their kT is set to two fifths of the phonons' energy, so that a parabolic band's current would be carried at that energy.", "For the coupling and the range of masses, a band is taken as a parabola in each direction, which understates α and the polaron's mass where it flattens further out. Where it doesn't reach the phonons' energy, the parabola is fitted where it comes nearest to that, and is rough. In the coupling, a split-off band counts by its Boltzmann factor at 300 K, or is left out if it's over 0.04 eV away and flat in some direction. A polaron's mass is the conductivity mass times the factor that Feynman's whole solution gives for the ellipsoid that best fits its band."]}, "run_times": {"this_property": ["r²SCAN DFPT Γ-point phonons, permittivity and Born charges with their ground state (16 atoms, 48 k-points, 288-point k-mesh for the field's response in a reduced basis): 4.0 min on 16 vCPUs (AMD EPYC).", "r²SCAN single point with band energies, 6 runs (16 atoms, 48 k-points): from 15 s (bands at 7 k-points) to 36 s (bands at 8 k-points) on 4 vCPUs (Intel Xeon), summing to 2.5 min.", "Together these used 73 vCPU-minutes."]}}